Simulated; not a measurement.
{"formula": "Sc2Se3", "space_group": "Fddd", "property": "point defect", "of": {"defect": "interstitial Sc"}, "method": {"name": "HSE06 supercell at one k-point, with the atoms held where r²SCAN left them after a search in PBEsol, and corrected for its size", "program": "VASP 6.6.1, with our DFT code for the band gap and the permittivities, and pydefect 0.10.1 for the correction", "known_error": "This sort of defect wasn't checked systematically, but donors' levels deeper than 0.1 eV were 0.3 eV from measured ones on average, and anion vacancies' 0.5 eV."}, "notes": ["Charges from +3 to +1 were calculated, in a supercell of 60 atoms whose images lie 10.9 Å apart. There, at one mean-value k-point, away from Γ, VASP relaxed eleven defect structures with PBEsol, and then, with r²SCAN, the best at each charge that the defect held. A relaxation stops, often at its first step in the second functional, once it is predicted to gain under 4 meV more in the first or 8 meV in the second, and that gain is counted. One that runs out of steps may have up to 50 meV left. The size correction (after Kumagai and Oba) uses a static permittivity of 21 to 22 by axis.", "Where Sc has a partly filled d or f shell, its levels are less sure, since its structures and spins are r²SCAN's, and a hybrid too can misplace such a shell.", "Each charge's spin was chosen in PBEsol, at a k-point that splits degenerate levels, so a higher one may be the true one. Only its likeliest places were calculated, so a lower one may have been missed. Only the nearest neighbours are listed, so longer bonds may be left out."], "caution": "Some of these results are doubtful; see the notes after them.", "values": {"host_band_gap_eV": 1.46, "stable_charges": null, "transition_levels": [{"charges": "+3/+2", "above_valence_band_eV": null, "below_conduction_band_eV": null}, {"charges": "+2/+1", "above_valence_band_eV": null, "below_conduction_band_eV": null}, {"charges": "+1/0", "above_valence_band_eV": null, "below_conduction_band_eV": null}]}, "structure": {"origin_choice": 2, "cell": {"a": 7.724, "b": 10.88, "c": 23.077}, "sites": [["Sc", "16g", 0.125, 0.125, 0.042], ["Sc", "16g", 0.125, 0.125, 0.3762], ["Se", "16e", 0.3704, 0.125, 0.125], ["Se", "32h", 0.1198, 0.3722, 0.2066]], "relaxed_in": "r²SCAN", "starting_structure": "a calculated one from the Materials Project"}, "ground_state": {"method": "r²SCAN", "program": "our DFT code", "energy_above_hull_meV_per_atom": 0, "magnetic_order": "none"}, "notes_on_the_results": {"notes": ["VASP then ran HSE06 on three of the defect's structures and on the perfect cell, with the atoms held. Those are the states that were stable in r²SCAN or might become so, and the hybrid hasn't tested any other charge. The valence-band top is the perfect cell's highest level, moved by r²SCAN's step from its k-point to the true top, and the gap of 1.5 eV is HSE06's by our DFT code.", "A carrier is widely spread in the hybrid. In so small a cell its exchange with itself and the size correction then make its level too deep, so that isn't settled.", "As the Fermi level rises through the gap, the defect's charge seems to go from +3 to +2, then +1, then 0. (+3/+2) isn't settled, and came out 1.28 eV above the valence-band top and 0.18 eV below the conduction-band bottom. (+2/+1) isn't settled: at a charge of +1, a further electron may well be held like the one before it, but this method can't show by how much. (+1/0) isn't settled: at a charge of +1, a further electron may well be held like the one before it, but this method can't show by how much. It isn't known whether the defect can turn negative.", "Counting from the valence-band top, the study from r²SCAN's energies, in the same gap, has (+3/+2) shallow, about 0.14 eV from the conduction-band bottom by a hydrogen-like model; (+2/+1) shallow, about 0.063 eV from the conduction-band bottom by a hydrogen-like model; (+1/0) shallow, about 0.016 eV from the conduction-band bottom by a hydrogen-like model.", "At a charge of +3, it has 6 Se at 2.70 Å. At a charge of +2, with one unpaired electron and 44% of the atoms' spin on four Sc, it has 6 Se at 2.71 Å.", "At a charge of +2 a carrier has a wide orbital, which in so small a cell gains up to 0.09 eV too much by exchange with itself, so it may be bound that much less.", "These further numbers aren't settled. By HSE06's own states, at +3, +2 and +1, (+2/+1) lies 0.01 eV inside the conduction band. The energy of so spread an electron depends on the cell. At its one k-point, the perfect crystal's lowest empty level lies 0.36 eV above the conduction-band bottom, and the electron gains up to 0.09 eV by exchange with itself.", "The remaining notes are on the crystal's structure and ground state.", "At its size, the gap in r²SCAN is typically 20 to 40% too narrow, by our tests, and can be under half the real one."]}, "run_times": {"this_property": ["Our DFT code, r²SCAN single point (20 atoms, 25 k-points): 17 s on 4 vCPUs (Intel Xeon Platinum 8488C).", "Our DFT code, HSE06 single point (20 atoms, 32 k-points): 48 min on 32 vCPUs (AMD EPYC).", "Our DFT code, r²SCAN single point with band energies (20 atoms, 63 k-points, bands at 4 k-points): 27 s on 4 vCPUs (AMD EPYC).", "Our DFT code, r²SCAN DFPT Γ-point phonons, permittivity and Born charges with their ground state (20 atoms, 48 k-points, further k-points of its own for the field's response): 8 s on one H100 GPU.", "pydefect, finite-size charge corrections, 17 runs: 2 to 4 s each on 4 vCPUs, summing to 48 s.", "Its runs, timed or not, include those on the perfect crystal, and the semilocal search for the defect's structures."]}}